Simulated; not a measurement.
{"formula": "SrBe3O4", "space_group": "P-62c", "property": "Bader charges", "method": {"name": "r²SCAN, with Bader's analysis of the density", "program": "our DFT code", "known_error": "In our tests on over 100 crystals, our DFT code's and VASP's mean charges of an element differed by 0.01 e in the median, and by about 0.3 e at most, in perchlorates, where our DFT code's match a calculation with all the electrons."}, "notes": ["Sites are numbered by element in the order of the structure's list, and are given only where an element's atoms differ by 0.05 e or more.", "A Bader charge is not an oxidation state: in a salt it's usually smaller, and in an alloy it also counts how the atoms share the space.", "Our own script averages the atoms' charges, and gives any maximum of the density on a bond between two like atoms of a non-metal or metalloid to those atoms.", "The remaining notes are on the crystal's structure and ground state.", "The gap in r²SCAN is typically 20 to 30% too narrow, by our tests."], "values": {"mean_charges_e": {"Sr": 1.62, "Be": 1.75, "O": -1.72}, "charges_of_unlike_sites_e": {"O1": -1.68, "O2": -1.73}, "mean_basin_volumes_Å3": {"Sr": 16.8, "Be": 1.4, "O": 15.0}}, "structure": {"cell": {"a": 4.587, "c": 8.917}, "sites": [["Sr", "2c", "1/3", "2/3", 0.25], ["Be", "2a", 0, 0, 0], ["Be", "4f", "1/3", "2/3", 0.5711], ["O", "2d", "2/3", "1/3", 0.25], ["O", "6g", 0.3344, 0, 0]], "relaxed_in": "r²SCAN", "starting_structure": "a measured one from the Crystallography Open Database"}, "ground_state": {"method": "r²SCAN", "program": "our DFT code", "energy_above_hull_meV_per_atom": 0, "magnetic_order": "none"}, "run_times": {"this_property": ["Our DFT code, r²SCAN single point with Bader charges (16 atoms, 320 k-points): 15 s on 4 vCPUs (AMD EPYC)."]}}